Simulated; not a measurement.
{"formula": "NbNi12Ge3", "space_group": "P4/mmm", "property": "orbital make-up of the electronic states", "method": {"name": "r²SCAN, with Löwdin's projections of the states", "program": "our DFT code", "known_error": "In our tests on 61 crystals, our DFT code and VASP agreed within 0.05 eV on a centre and 1 point on a share nine times in ten, but another choice of orbitals often changes a share by 10 to 60% of itself, and typically moves a centre by 0.1 eV, or by 0.3 for an early metal's d and 0.7 for a metal's p."}, "notes": ["Our DFT code projects the states on free atoms' orbitals, made orthogonal by Löwdin's method, and our own script averages over energy, so counts and shares are approximate.", "A shell's centre is the mean energy of the middle 80% of its filled states, over all its element's atoms, and its marks are the means around their 10% and 90% points. Its count includes its share of the bonds, so a formally empty shell has one too.", "Energies are from the Fermi level, and states are counted down to −12 eV, or −17 for Nb 4d, Ge 4s and Ge 4p. A shell may have gaps between its marks, so its centre is a mean and needn't be a level. Weight in a distant band can pull a mark far out, and the centre too.", "Densities of states are of both spins, and are converged to about 5%, except beside narrow peaks and in dips. Those at the Fermi level are averaged over about 0.1 eV, so beside a steep edge they take in its tail.", "The rest of the states lies in shells that aren't named, such as most elements' outer s, or in no orbital, as between the atoms. Most metals' empty p shells aren't projected on, so their neighbours' counts and shares take in part of that weight."], "values": {"filled_shells": {"Nb 4d": {"electrons_per_atom": 4.4, "centre_eV": -3.89, "lower_mark_eV": -5.7, "upper_mark_eV": -1.7}, "Ni 3d": {"electrons_per_atom": 8.9, "centre_eV": -2.27, "lower_mark_eV": -4.2, "upper_mark_eV": -0.9}, "Ge 4s": {"electrons_per_atom": 1.5, "centre_eV": -10.04, "lower_mark_eV": -11.9, "upper_mark_eV": -3.9}, "Ge 4p": {"electrons_per_atom": 3.1, "centre_eV": -5.1, "lower_mark_eV": -7.5, "upper_mark_eV": -2.3}}, "states_at_the_fermi_level_per_eV_per_atom": 0.22, "mean_states_per_eV_per_atom_in_ranges_from_the_fermi_level": {"−1.5 to 0 eV": 1.46, "−0.3 to 0 eV": 0.31, "0 to 0.3 eV": 0.43, "0 to 1.5 eV": 0.62}, "shares_at_the_fermi_level_percent": {"Ni 3d": 76, "Ge 4p": 15, "Nb 4d": 4, "the rest": 4}, "states_at_the_fermi_level_per_eV_per_atom_of_its_element": {"Nb 4d": 0.13, "Ni 3d": 0.23, "Ge 4s": 0.003, "Ge 4p": 0.18}}, "structure": {"cell": {"a": 3.568, "c": 14.183}, "sites": [["Nb", "1a", 0, 0, 0], ["Ni", "1c", 0.5, 0.5, 0], ["Ni", "1d", 0.5, 0.5, 0.5], ["Ni", "2h", 0.5, 0.5, 0.2526], ["Ni", "4i", 0, 0.5, 0.1286], ["Ni", "4i", 0, 0.5, 0.3764], ["Ge", "1b", 0, 0, 0.5], ["Ge", "2g", 0, 0, 0.2558]], "relaxed_in": "r²SCAN", "starting_structure": "a calculated one from the Alexandria database"}, "ground_state": {"method": "r²SCAN", "program": "our DFT code", "energy_above_hull_meV_per_atom": 5, "magnetic_order": "none"}, "notes_on_the_results": {"notes": ["Within 1.5 eV of the Fermi level the density of states, per eV and atom and averaged over about 0.1 eV, is highest (3.02) at −1.40 eV. Within 1.5 eV of the Fermi level it is lowest (0.22) at −0.05 eV."]}, "run_times": {"this_property": ["Our DFT code, r²SCAN single point with density of states (16 atoms, 300 k-points, 1,620-point k-mesh for the density of states): 27 s on 16 vCPUs (AMD EPYC)."]}}